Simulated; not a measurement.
{"formula": "BaCaAu2In", "space_group": "I-4m2", "property": "Mössbauer parameters", "of": {"nucleus": "197Au"}, "method": {"name": "r²SCAN", "program": "dft", "known_error": "Those of linear gold(I) were 11 to 38% too small, and those of square-planar gold(III) up to 1.9 mm/s off, most of all where the measured one is near zero."}, "notes": ["Spin–orbit coupling is left out, which can move the gradients at and beside Au and In. In our tests it moved some heavy elements' by next to nothing, and Bi's in Bi₂Se₃ by over half.", "The line was fitted to shifts from −1.47 to +2.45 mm/s, so one outside that range may be further off."], "structure": {"cell": {"a": 4.62, "c": 13.14}, "sites": [["Ba", "2a", 0, 0, 0], ["Ca", "2c", 0, 0.5, 0.25], ["Au", "4e", 0, 0, 0.3931], ["In", "2d", 0, 0.5, 0.75]], "relaxed_in": "r²SCAN", "starting_structure": "a calculated one from the Alexandria database"}, "values": {"sites": {"Au": {"isomer_shift_mm_per_s": null, "quadrupole_splitting_mm_per_s": 3.85, "Vzz_1e21_V_per_m2": 34.8, "asymmetry": 0.52, "Vzz_axis": "at right angles to c"}}}, "ground_state": {"method": "r²SCAN", "program": "dft", "energy_above_hull_meV_per_atom": 57, "magnetic_order": "none"}, "notes_on_the_results": {"notes": ["The parameters are for atoms at rest. Velocities are for the γ ray of 77.3 keV. The splitting has the sign of eQVzz, for the ground level's tabulated quadrupole moment Q of +547 mb (Stone, IAEA, INDC(NDS)-0833, 2021).", "At Au the isomer shift comes out as +5.52 mm/s.", "By Löwdin's projections in the DFT code, Au's d orbitals hold 9.67 electrons, and dxy + dx²−y² − (dxz + dyz)/2 − dz² is 0.00, with z along the axis of Vzz. These counts move charge from anions to cations, so they compare only between sites with like neighbours, and to about 0.03 electron. A positive imbalance makes Vzz more positive, but uneven p orbitals, which aren't counted, often outweigh it.", "The isomer shift is against a source in Pt, from the density at the nucleus by a straight line that is fitted to the measured shifts of 12 sites. It misses those by nearly a fifth of their range, so the shift isn't given as a value."]}, "run_times": {"this_property": ["r²SCAN single point with electric field gradients (5 atoms, 3,087 k-points): 84 s on 4 vCPUs (Intel Xeon).", "r²SCAN single point with electric field gradients on a coarser k-mesh as a check (5 atoms, 1,600 k-points): 48 s on 4 vCPUs (Intel Xeon).", "r²SCAN single point (5 atoms, 800 k-points): 26 s on 4 vCPUs (Intel Xeon).", "Together these used 11 vCPU-minutes."]}}